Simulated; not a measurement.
{"formula": "Cs3PO4", "space_group": "Pnma", "property": "large polarons", "method": {"name": "r²SCAN, by Fröhlich's model and Feynman's solution of it, from the band masses, the Born charges and the vibrations at Γ", "program": "dft", "known_error": "In our tests on six simple semiconductors and halides, the electrons' coupling lay within 20% of the value that follows from measurements in five (listed by Devreese, arXiv:cond-mat/0004497) and was half of it in CuCl (whose measured phonon we took from memory), and holes, edges of d or f bands and compounds of Pb, Bi or Po weren't tested."}, "notes": ["Masses are in electron masses, at the polar phonons' energy from each band edge, and α is the Fröhlich coupling. The model leaves out short-range forces, which can trap a carrier whatever its α.", "The remaining notes are on the crystal's structure and ground state.", "The gap in r²SCAN is typically 20 to 30% too narrow, by our tests."], "caution": "Some of these results are doubtful; see the notes after them.", "structure": {"cell": {"a": 12.239, "b": 8.933, "c": 6.478}, "sites": [["Cs", "4c", 0.0762, 0.25, 0.1404], ["Cs", "8d", 0.1452, 0.0081, 0.6824], ["P", "4c", 0.3877, 0.25, 0.7737], ["O", "4c", 0.2781, 0.25, 0.8956], ["O", "4c", 0.4837, 0.25, 0.9319], ["O", "8d", 0.1053, 0.6069, 0.1382]], "relaxed_in": "r²SCAN", "starting_structure": "a calculated one from the Materials Project"}, "values": {"electron_frohlich_coupling": 4.3, "electron_polaron_binding_meV": 137, "electron_polaron_mass_m_e": 1.6, "hole_frohlich_coupling": 12.5, "hole_polaron_binding_meV": null, "hole_polaron_mass_m_e": null, "mean_longitudinal_polar_phonon_meV": 30}, "ground_state": {"method": "r²SCAN", "program": "dft", "energy_above_hull_meV_per_atom": 0, "magnetic_order": "none"}, "notes_on_the_results": {"notes": ["ε∞ is 2.70 and ε₀ is 8.48, and 1/ε∞ − 1/ε₀, as a mean over directions, is 0.252. The longitudinal polar modes that screen most lie between 17 and 127 meV. One mean stands for them only roughly.", "Electrons, at Γ: the conductivity mass is 0.57, and α uses ⟨√m⟩² = 0.57. Summed over the polar modes, α is 4.30, and with a mean phonon of 30 meV the length √(ħ/2mω) is 14.9 Å. The polaron is bound by 137 meV, and its mass is 1.6.", "Holes, at Γ: the conductivity mass is 4.8, and α uses ⟨√m⟩² = 4.9. Summed over the polar modes, α is 12.49, and with a mean phonon of 30 meV the length √(ħ/2mω) is 5.1 Å. The polaron is bound by 583 meV, and its mass is 2400. The polaron's binding and mass count as no value, since so strongly coupled a carrier may well trap itself and hop, which a large polaron's model doesn't describe."]}, "run_times": {"this_property": ["r²SCAN DFPT Γ-point phonons, permittivity and Born charges with their ground state (32 atoms, 18 k-points, further k-points of its own for the field's response): 80 s on 16 vCPUs (AMD EPYC).", "r²SCAN single point with band energies (32 atoms, 18 k-points, bands at 56 k-points): 28 s on 16 vCPUs (AMD EPYC).", "Together these used 29 vCPU-minutes."]}}